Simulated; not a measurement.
{"formula": "Tl4CdI6", "space_group": "P4/mnc", "property": "formation and cohesive energy", "units": {"formation energy": "eV per atom", "cohesive energy": "eV per atom"}, "notes": ["The measured volume is a single paper's, mostly at room temperature, and other papers' can differ from it by 1 or 2%.", "These energies are for 0 K, without zero-point motion, and without spin–orbit coupling unless their method names it.", "The starting structure is a measured one from the Crystallography Open Database, with 22 atoms in the primitive cell.", "A method without structure_from relaxed the crystal itself. Its time sums all of its runs on this crystal, with any search of magnetic orders. A method with structure_from starts from that ground state, whose runs its time leaves out, and so does one with relaxed_again_from, which then relaxes the crystal by its own method. Runs on elements and free atoms, which many crystals share, are mostly left out too. Machines differ, so like runs' times can differ severalfold. K-points are counted before symmetry."], "caution": "Some of these results are doubtful; see the notes after them.", "calculated": {"the local density approximation": [{"method": "LDA", "program": "our DFT code", "notes": ["Its PAW files were made for PBE, and in tests two programs' LDA formation energies typically differed by 0.01 eV per atom, and by 0.02 in oxides."], "values": {"formation energy": -0.565}, "volume_above_measured_percent": -10.6, "vCPU_hours": 0.21, "longest_run": "Our DFT code, LDA single point (22 atoms, 3×3×3 k-mesh, spin-polarised): 20 s on 4 vCPUs (AMD EPYC)"}], "GGAs": [{"method": "AM05", "program": "VASP 6.6.1", "values": {"formation energy": -0.582}, "volume_above_measured_percent": 2.0}, {"method": "BLYP", "program": "our DFT code", "caution": "Some of these results are doubtful; see the notes after them.", "values": {"formation energy": -0.699}, "volume_above_measured_percent": 32.1, "vCPU_hours": 0.41, "longest_run": "Our DFT code, BLYP single point (22 atoms, 3×3×3 k-mesh, spin-polarised): 48 s on 4 vCPUs (AMD EPYC)"}, {"method": "PBE", "program": "VASP 6.6.1", "values": {"formation energy": -0.642}, "volume_above_measured_percent": 9.3}, {"method": "PBE", "program": "our DFT code", "values": {"formation energy": -0.645}, "volume_above_measured_percent": 9.2, "vCPU_hours": 0.23, "longest_run": "Our DFT code, PBE single point (22 atoms, 3×3×3 k-mesh, spin-polarised): 48 s on 4 vCPUs (AMD EPYC)"}, {"method": "PBEsol", "program": "our DFT code", "values": {"formation energy": -0.591}, "volume_above_measured_percent": -4.9, "vCPU_hours": 0.19, "longest_run": "Our DFT code, PBEsol single point (22 atoms, 3×3×3 k-mesh, spin-polarised): 21 s on 4 vCPUs (AMD EPYC)"}, {"method": "PBEsol", "program": "VASP 6.6.1", "values": {"formation energy": -0.588}, "volume_above_measured_percent": -4.8}, {"method": "revPBE", "program": "our DFT code", "caution": "Some of these results are doubtful; see the notes after them.", "values": {"formation energy": -0.666}, "volume_above_measured_percent": 29.1, "vCPU_hours": 0.33, "longest_run": "Our DFT code, revPBE relaxation (22 atoms, 3×3×3 k-mesh, 9 steps): 32 s on 16 vCPUs (AMD EPYC)"}, {"method": "RPBE", "program": "our DFT code", "caution": "Some of these results are doubtful; see the notes after them.", "values": {"formation energy": -0.685}, "volume_above_measured_percent": 34.7, "vCPU_hours": 0.48, "longest_run": "Our DFT code, RPBE single point with band energies (22 atoms, 3×3×3 k-mesh, bands at 17 k-points): 34 s on 16 vCPUs (Intel Xeon)"}], "GGAs with dispersion forces": [{"method": "BEEF-vdW", "program": "VASP 6.6.1", "values": {"formation energy": -0.697}, "volume_above_measured_percent": 15.7}, {"method": "optB86b-vdW", "program": "VASP 6.6.1", "values": {"formation energy": -0.635}, "volume_above_measured_percent": -1.3}, {"method": "optB88-vdW", "program": "VASP 6.6.1", "values": {"formation energy": -0.663}, "volume_above_measured_percent": 1.5}, {"method": "PBE+D3", "program": "our DFT code", "values": {"formation energy": -0.632}, "volume_above_measured_percent": -1.6, "vCPU_hours": 0.29, "longest_run": "Our DFT code, PBE+D3 single point (22 atoms, 3×3×3 k-mesh, spin-polarised): 43 s on 4 vCPUs (AMD EPYC)"}, {"method": "rev-vdW-DF2", "program": "VASP 6.6.1", "values": {"formation energy": -0.638}, "volume_above_measured_percent": -0.4}, {"method": "revPBE+D3", "program": "our DFT code", "values": {"formation energy": -0.645}, "volume_above_measured_percent": -1.7, "vCPU_hours": 0.42, "longest_run": "Our DFT code, revPBE+D3 single point (22 atoms, 3×3×3 k-mesh, spin-polarised): 52 s on 4 vCPUs (AMD EPYC)"}, {"method": "rVV10", "program": "VASP 6.6.1", "values": {"formation energy": -0.638}, "volume_above_measured_percent": 1.9}, {"method": "vdW-DF-cx", "program": "VASP 6.6.1", "values": {"formation energy": -0.615}, "volume_above_measured_percent": -4.1}, {"method": "vdW-DF2", "program": "VASP 6.6.1", "values": {"formation energy": -0.721}, "volume_above_measured_percent": 16.0}, {"method": "vdW-DF3-opt2", "program": "VASP 6.6.1", "values": {"formation energy": -0.631}, "volume_above_measured_percent": -1.9}], "meta-GGAs": [{"method": "LAK", "program": "VASP 6.6.1", "values": {"formation energy": -0.813}, "volume_above_measured_percent": 11.8}, {"method": "MS2", "program": "VASP 6.6.1", "values": {"formation energy": -0.585}, "volume_above_measured_percent": -0.1}, {"method": "OFR2", "program": "VASP 6.6.1", "notes": ["In our tests this functional took one or more elements, which it isn't run on, to energies that seem too low by over 0.1 eV per atom. A compound could do the same."], "values": {"formation energy": -0.677}, "volume_above_measured_percent": -2.9}, {"method": "revTPSS", "program": "VASP 6.6.1", "notes": ["In our tests this functional took one or more elements, which it isn't run on, to energies that seem too low by over 0.1 eV per atom. A compound could do the same."], "values": {"formation energy": -0.623}, "volume_above_measured_percent": 0.2}, {"method": "r²SCAN", "program": "our DFT code", "values": {"formation energy": -0.757, "cohesive energy": 2.3}, "volume_above_measured_percent": 3.7, "vCPU_hours": 0.4, "longest_run": "Our DFT code, r²SCAN single point (22 atoms, 3×3×3 k-mesh, spin-polarised): 75 s on 4 vCPUs (Intel Xeon)"}, {"method": "r²SCAN", "program": "VASP 6.6.1", "values": {"formation energy": -0.757, "cohesive energy": 2.29}, "volume_above_measured_percent": 3.7}, {"method": "r²SCAN", "program": "ABINIT 10.8.3", "values": {"formation energy": -0.768}, "volume_above_measured_percent": 3.8}, {"method": "r²SCAN+D3", "program": "our DFT code", "values": {"formation energy": -0.745}, "volume_above_measured_percent": -0.3, "vCPU_hours": 0.39, "longest_run": "Our DFT code, r²SCAN+D3 single point (22 atoms, 3×3×3 k-mesh, spin-polarised): 57 s on 4 vCPUs (AMD EPYC)"}, {"method": "r²SCAN+D4", "program": "our DFT code", "values": {"formation energy": -0.755}, "volume_above_measured_percent": 5.4, "vCPU_hours": 0.3, "longest_run": "Our DFT code, r²SCAN+D4 single point (22 atoms, 3×3×3 k-mesh, spin-polarised): 57 s on 4 vCPUs (AMD EPYC)"}, {"method": "r²SCAN+rVV10", "program": "our DFT code", "values": {"formation energy": -0.736, "cohesive energy": 2.51}, "volume_above_measured_percent": -1.7, "vCPU_hours": 0.31, "longest_run": "Our DFT code, r²SCAN+rVV10 single point with band energies (22 atoms, 3×3×3 k-mesh, bands at 52 k-points): 20 s on 16 vCPUs (AMD EPYC)"}, {"method": "r²SCAN-L", "program": "VASP 6.6.1", "notes": ["In our tests this functional took one or more elements, which it isn't run on, to energies that seem too low by over 0.1 eV per atom. A compound could do the same."], "values": {"formation energy": -0.755}, "volume_above_measured_percent": 4.8}, {"method": "SCAN", "program": "VASP 6.6.1", "values": {"formation energy": -0.679}, "volume_above_measured_percent": 2.2}, {"method": "r²SCAN+rVV10, corrected for spin–orbit coupling", "program": "our DFT code", "structure_from": "r²SCAN+rVV10", "spin_orbit_shift_from": {"formation energy": "r²SCAN+rVV10+SOC in our DFT code"}, "values": {"formation energy": -0.668}, "vCPU_hours": 0.12, "longest_run": "Our DFT code, r²SCAN+rVV10+SOC single point with band energies (22 atoms, 8 k-points, bands at 11 k-points): 26 s on 16 vCPUs (AMD EPYC)"}, {"method": "r²SCAN, corrected for spin–orbit coupling", "program": "our DFT code", "structure_from": "r²SCAN", "spin_orbit_shift_from": {"formation energy": "r²SCAN+SOC in our DFT code"}, "values": {"formation energy": -0.689}, "vCPU_hours": 0.11, "longest_run": "Our DFT code, r²SCAN+SOC single point with band energies (22 atoms, 8 k-points, bands at 9 k-points): 25 s on 16 vCPUs (AMD EPYC)"}], "hybrid functionals": [{"method": "B3LYP", "program": "our DFT code", "caution": "Some of these results are doubtful; see the notes after them.", "values": {"formation energy": -0.789}, "volume_above_measured_percent": 23.9, "vCPU_hours": 4.1, "longest_run": "Our DFT code, B3LYP relaxation (22 atoms, 8 k-points, 8 steps): 5.0 min on 32 vCPUs (AMD EPYC)"}, {"method": "HSE06", "program": "our DFT code", "values": {"formation energy": -0.73}, "volume_above_measured_percent": 7.9, "vCPU_hours": 2.0, "longest_run": "Our DFT code, HSE06 relaxation (22 atoms, 8 k-points, 7 steps): 94 s on 32 vCPUs (AMD EPYC)"}, {"method": "HSE06", "program": "VASP 6.6.1", "values": {"formation energy": -0.736}, "volume_above_measured_percent": 8.3}, {"method": "HSE06+D3", "program": "our DFT code", "values": {"formation energy": -0.696}, "volume_above_measured_percent": -5.2, "vCPU_hours": 1.1, "longest_run": "Our DFT code, HSE06+D3 relaxation (22 atoms, 8 k-points, 6 steps): 59 s on 32 vCPUs (AMD EPYC)"}, {"method": "HSEsol", "program": "our DFT code", "values": {"formation energy": -0.688}, "volume_above_measured_percent": -2.4, "vCPU_hours": 9.3, "longest_run": "Our DFT code, HSEsol relaxation (22 atoms, 8 k-points, 6 steps): 16 min on 32 vCPUs (Intel Xeon)"}, {"method": "PBE0", "program": "our DFT code", "values": {"formation energy": -0.748}, "volume_above_measured_percent": 7.3, "vCPU_hours": 1.5, "longest_run": "Our DFT code, PBE0 relaxation (22 atoms, 8 k-points, 7 steps): 94 s on 32 vCPUs (AMD EPYC)"}, {"method": "r²SCAN0", "program": "our DFT code", "values": {"formation energy": -0.828}, "volume_above_measured_percent": 4.0, "vCPU_hours": 4.0, "longest_run": "Our DFT code, r²SCAN0 relaxation (22 atoms, 8 k-points, 5 steps): 5.9 min on 32 vCPUs (Intel Xeon)"}, {"method": "r²SCANh", "program": "our DFT code", "values": {"formation energy": -0.788}, "volume_above_measured_percent": 3.9, "vCPU_hours": 1.9, "longest_run": "Our DFT code, r²SCANh relaxation (22 atoms, 8 k-points, 4 steps): 2.2 min on 32 vCPUs (Intel Xeon)"}, {"method": "HSE06, corrected for spin–orbit coupling", "program": "our DFT code", "structure_from": "HSE06", "spin_orbit_shift_from": {"formation energy": "r²SCAN+SOC in our DFT code"}, "values": {"formation energy": -0.661}, "vCPU_hours": 0.84, "longest_run": "Our DFT code, HSE06+SOC single point (22 atoms, 4 k-points): 79 s on 32 vCPUs (Intel Xeon)"}]}, "notes_on_the_results": {"notes_on_several_methods": [{"methods": ["BLYP", "revPBE", "RPBE", "B3LYP"], "note": "Its relaxation moved far from the starting structure, so its bonding may differ from the real crystal's."}]}}